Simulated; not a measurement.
{"formula": "Sr3Ta6Si4O26", "space_group": "P-62m", "property": "point defect", "of": {"defect": "P on Si's site"}, "method": {"name": "DD-RSH-CAM supercell at one k-point, with the atoms held where r²SCAN left them after a search in PBEsol, and corrected for its size", "program": "VASP 6.6.1, with our DFT code for the band gap and the permittivities, and pydefect 0.10.1 for the correction", "known_error": "Seventeen donors' levels were 0.19 eV from measured ones on average, but the six deeper than 0.1 eV were 0.4 off and the worst 1.7."}, "notes": ["Charges from +1 to −1 were calculated, in a supercell of 117 atoms whose images lie 11.7 Å apart. There, at one mean-value k-point, away from Γ, VASP relaxed twelve defect structures with PBEsol, and then, with r²SCAN, the best at each charge that the defect held. A relaxation stops, often at its first step in the second functional, once it is predicted to gain under 4 meV more in the first or 8 meV in the second, and that gain is counted. One that runs out of steps may have up to 50 meV left. The size correction (after Kumagai and Oba) uses a static permittivity of 30 to 71 by axis.", "Only the nearest neighbours are listed, so longer bonds may be left out.", "The remaining notes are on the crystal's structure and ground state.", "In a wide-gap oxide of Ti, V, Nb, Ta, Mo or W, the gap in r²SCAN is typically 0 to 15% below the measured edge of absorption, by our tests."], "caution": "Some of these results are doubtful; see the notes after them.", "values": {"host_band_gap_eV": 6.36, "stable_charges": [1, -1], "further_charges_may_be_stable": true, "transition_levels": [{"charges": "+1/-1", "above_valence_band_eV": 6.11, "below_conduction_band_eV": 0.26}]}, "structure": {"cell": {"a": 8.932, "c": 7.633}, "sites": [["Sr", "3f", 0.3993, 0, 0], ["Ta", "6i", 0.7616, 0, 0.255], ["Si", "4h", "1/3", "2/3", 0.2891], ["O", "2d", "1/3", "2/3", 0.5], ["O", "3f", 0.7848, 0, 0], ["O", "3g", 0.713, 0, 0.5], ["O", "6i", 0.187, 0, 0.2713], ["O", "12l", 0.1774, 0.6868, 0.2061]], "relaxed_in": "r²SCAN", "starting_structure": "a measured one from the Crystallography Open Database"}, "ground_state": {"method": "r²SCAN", "program": "our DFT code", "energy_above_hull_meV_per_atom": 5, "magnetic_order": "none"}, "notes_on_the_results": {"notes": ["VASP then ran DD-RSH-CAM on four of the defect's structures and on the perfect cell, with the atoms held. Those are the states that were stable in r²SCAN or might become so, and the hybrid hasn't tested any other charge. The valence-band top is the perfect cell's highest level, moved by r²SCAN's step from its k-point to the true top, and the gap of 6.4 eV is DD-RSH-CAM's by our DFT code. These values leave out spin–orbit coupling, which narrows the ground state's gap by 0.04 eV. DD-RSH-CAM's share of exact exchange falls from 100% at short range to 26% at long range, which is the inverse of the crystal's electronic permittivity, and is half way between at 0.4 Å. Where a band edge is made of d levels whose shell isn't full, DD-RSH-CAM's gap can be far too wide: by 1 to 3 eV in the monoxides from MnO to NiO (Liu et al., 2020, J. Phys.: Condens. Matter 32, 015502). In our tests it is 0.7 eV too wide in TiO₂, whose shell is empty, and in LiCoO₂, whose cobalt has no moment, it is 6.5 eV where HSE06 gives 4.2.", "As the Fermi level rises through the gap, the defect's charge goes from +1 to −1. (+1/−1) lies 6.11 eV above the valence-band top and 0.26 eV below the conduction-band bottom. It takes more than one electron at once (negative U), and there the charge 0 lies 0.25 eV higher by a hydrogen-like estimate.", "Counting from the valence-band top, the study from r²SCAN's energies, in HSE06's gap of 4.7 eV, has (+1/0) shallow, under 0.01 eV from the conduction-band bottom by a hydrogen-like model.", "At a charge of +1, it has 4 O at 1.53 Å, where Si had 4 O at 1.62 Å. At a charge of −1, it has 3 O at 1.63 Å, where Si had 4 O at 1.62 Å (of which 1 O is now 3.15 Å away), and lies 1.3 Å off the site.", "At a charge of −1, DD-RSH-CAM leaves a force of 1.0 eV/Å, net of any in the perfect cell, on an atom, so that state might gain up to some tenths of an eV by relaxing.", "These further numbers aren't settled. Another state at a charge of 0 isn't counted, since some of the charge is in a band. If it is counted, then by DD-RSH-CAM's own states, at +1, 0 and −1, (+1/0) lies 0.49 eV below the conduction-band bottom, and (0/−1) lies 0.02 eV below the conduction-band bottom. The energy of so spread an electron depends on the cell. At its one k-point, the perfect crystal's lowest empty level lies 0.00 eV above the conduction-band bottom, and the electron gains up to 0.40 eV by exchange with itself.", "A charge of 0 came out stable in r²SCAN, and here its energy is only an estimate, so the level that skips it may be false."]}, "run_times": {"this_property": ["Our DFT code, r²SCAN DFPT permittivity and Born charges with their ground state (39 atoms, 3×3×3 k-mesh, further k-points of its own for the field's response): 52 s on 16 vCPUs (AMD EPYC).", "Our DFT code, RPA@r²SCAN dielectric matrix at one q-point with its ground state (39 atoms, 1 k-point, 2,200 empty bands, 100 eV screening cutoff): 75 s on 16 vCPUs (AMD EPYC).", "Our DFT code, DD-RSH-CAM single point (39 atoms, 3×3×3 k-mesh): 2.9 min on 16 vCPUs (AMD EPYC).", "Our DFT code, HSE06 single point (39 atoms, 3×3×3 k-mesh): 2.5 min on 16 vCPUs (AMD EPYC).", "Our DFT code, r²SCAN single point with band energies (39 atoms, 4×4×4 k-mesh, bands at 4 k-points): 16 s on 16 vCPUs (AMD EPYC).", "Our DFT code, r²SCAN DFPT Γ-point phonons, permittivity and Born charges with their ground state (39 atoms, 3×3×3 k-mesh, further k-points of its own for the field's response): 2.7 min on 16 vCPUs (AMD EPYC).", "pydefect, finite-size charge corrections, 14 runs: 2 to 4 s each on 4 vCPUs (AMD EPYC), summing to 36 s.", "Its runs, timed or not, include those on the perfect crystal, and the semilocal search for the defect's structures."]}}